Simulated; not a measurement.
{"what": "the Si 2p and O 1s XPS lines at a defect", "defect": "a vacancy of O", "place": "3.1 Å into the amorphous SiO₂ from interface 1, amorphous ZrO₂ under amorphous SiO₂", "stack": "amorphous ZrO₂ on amorphous SiO₂", "series": ["XPS lines: the vacancy at site 196 in a stack of amorphous HfO₂ on amorphous SiO₂, and in stacks of the same bonding, by the share of Zr among Hf and Zr"], "model": "The clean cell has 225 atoms and is 11.0 × 11.0 Å in the plane. It repeats 12 Å of amorphous ZrO₂ and 12 Å of amorphous SiO₂, with no vacuum. The periodic stack has 12 Å of amorphous ZrO₂ and 12 Å of amorphous SiO₂, with two abrupt interfaces and no hydrogen. Both glasses were melted and quenched together, with walls to keep their cations from mixing, on the learned potential NEP89, and then annealed on the learned potential PET-MAD, while a restraint kept the layers from polarising along the normal. This one was chosen from 12 that r²SCAN relaxed, by their energies, gaps, built-in fields and odd coordinations. It was made with Hf, of which Zr then replaced all. r²SCAN aged it by keeping whichever of 483 local disturbances lowered it, and relaxed its atoms and its period at a fixed area. It is one model of many possible local structures.", "method": "XPS binding energies by ΔSCF in VASP 6.6.1, with plane waves to 420 eV and PAW potentials, in the screened hybrid HSE06, the meta-GGA r²SCAN and the GGA PBEsol, each self-consistent. A binding energy is the total energy with one core electron taken from one atom, less the ground state's, with the atoms held. The valence electrons relax about the hole. The hole is spherical and has no spin, and the other core electrons are frozen, so there are no multiplets, spin–orbit splittings, satellites or widths. The structures were relaxed beforehand in our DFT code's HSE06. The runs have the one k-point (¼, ¼, ¼). The electron leaves the cell, and the hole's periodic images are removed by this study's own solution of Komsa and Pasquarello's model, with the layers' calculated optical permittivities. That leaves a lone hole at its nearest interface, with the thick layer on each side going on for ever, and with any layer of under 8.5 Å between them as it is. No layer has free carriers. The defect has the lowest form that a search found near its site, from starts that were built by rule or proposed by learned potentials. It's named as it was built, and its bonds show what it became. Only a few of the added and near atoms have a hole. Most near ones were picked for a bond to an added atom or for the largest change of their potential in our DFT code, so they aren't typical. Each charge has the spin that a search for lower electronic states found in our DFT code, and keeps it with the hole. Of the charges that stayed at the defect, those given are up to three that HSE06 has lowest as the Fermi level crosses the gap of amorphous ZrO₂, with the one at its top, and the neutral one of a bare O vacancy. None under −4 was tried, and those over +4 only for some impurities and added protons. The defect's own images are removed by that model too, with static permittivities, and its cell is lined up with the clean stack at the far atoms. The PAW files are O, Si_GW and Zr_sv. VASP's warning from BRMIX comes once, as a charged cell's run starts from neutral atoms' densities, and is harmless there. Where mixing didn't settle, a run went on by direct minimisation, and any error from FEXCP is that first try's.", "known_errors": "Against measurements, this study's HSE06 values (r²SCAN's at metals) were off on average by 0.32 eV (28.4%) in 55 shifts of atoms at interfaces or defects (with the right sign in 50 of the 51 of 0.3 eV or more), 0.33 eV (12.1%) in 16 shifts between layers (with the right sign in 16 of the 16 of 0.3 eV or more) and 0.42 eV (42% of a typical shift of 1 eV) in 38 lines counted from another element's or from a metal's Fermi level. Our marks are 25% with nine right signs in ten for each of the first two groups, and 0.5 eV for the third. By those, the first misses. Without GeO₂'s values, whose miss led us to change Ge's PAW file, the first group was 0.29 eV (26.6%) off, and the first misses. 49 more measured values have no calculated one. A measured peak's assignment to a bonding is itself often inferred, and some were measured on another shell, as Ga's and Ge's 3d. Of the shifts in the first two groups, Si's 36 were 0.20 eV (10.8%) off; O's 12 were 0.50 eV (32.1%) off. As a test of the frozen core, HSE06's shifts between gas molecules were set against all-electron ΔSCF in PySCF: Si 2p was, on average over 5 shifts, 0.26 eV (12%) too large; O 1s was, on average over 15 shifts, 0.02 eV (1%) off. In r²SCAN, a cell of twice the area moved six shifts in three clean stacks by up to 0.04 eV (4% of a shift of 1 eV), and a 4 × 4 mesh of k-points by up to 0.01. A shift between two layers includes this model's interface dipole. Its error can only be judged from the band offsets, which have the functional's own error too. Over this study's defects the size checks average 0.02, 0.03 and 0.07 eV at charges 0, ±1 and ±2 (about 9, 3 and 6% of the initial-state changes), though far-reaching forms have none. At ±3 and ±4, where few have one, the correction for the defect's images averages 0.4 eV (25%). No higher charge has one, so those are the least sure. ", "notes": ["A hole and its periodic images can pull an empty level under the filled ones, and the lowest state then has electrons in that level, which sudden photoemission need not put there. Where that happened or was likely, or the run didn't settle, the value is instead that of the state which direct minimisation reaches from the ground state's orbitals, with no empty bands, of which VASP warns. That is so in r²SCAN and PBEsol for Si155 in charge +2."], "conventions": "A shift is positive where the binding energy is higher, and counts from a layer's mean line in the clean stack: Si 2p from that of the amorphous SiO₂ and O 1s from that of the amorphous ZrO₂. A mean line is that of the layer's regular inner atoms, with their mean initial state and the mean screening of up to three of them. A shift's initial-state part is that of the core's Kohn–Sham level in the ground state, and its final-state part is the rest, which comes from how the hole is screened. Each binding energy is calculated as a difference from the same line in a gas, and put on an absolute scale by the measured Si 2p at 107.3 eV in SiH₄ (as given in Ozaki, arXiv:1607.05544, 2016) and O 1s at 539.9 eV in H₂O (as given in Huang, J. Chem. Theory Comput., 20, 7990, 2024). A shift uses no measured value. The valence edge of amorphous ZrO₂ is its bulk's, at the layer's middle in the clean stack, in each functional's own bands, and a crystal's includes spin–orbit coupling. Its distance from this cell's last filled level is our DFT code's, with r²SCAN's for PBEsol. A measurement from the Fermi level is higher by that level's height over the edge. An IAO charge is an atom's charge in our DFT code's intrinsic atomic orbitals, in HSE06, without the hole. Atoms keep their numbers in the clean stack. A depth counts from the plane that divides two layers, which an interface's own atoms can lie on either side of. Interface 1 is amorphous ZrO₂ under amorphous SiO₂. Interface 2 is amorphous ZrO₂ over amorphous SiO₂. Added atoms follow the last. A change is an atom's binding energy with the defect, less its own in the clean stack. Places in Å count from the defect's centre, with z across the layers. In the model of the images the defect is three Gaussian charges of either sign, at that centre and 4 Å above and below it, which add up to its own and are fitted to the far atoms' levels. A size check is what a cell of twice the area, relaxed again, would add to a line's initial-state part, going by the potential at that atom in our DFT code's HSE06. The values don't include it.", "mean_lines_of_the_clean_stack": [{"line": "O 1s", "layer": "amorphous ZrO₂", "inner_atoms": 40, "of_which_a_hole_counts_in_the_mean": 3, "shift_eV": "the zero", "O 1s binding energy from the valence edge of amorphous ZrO₂, eV": {"HSE06": 527.33, "r²SCAN": 528.03, "PBEsol": 528.45}, "standard_deviation_of_their_initial_state_shifts_in_PBEsol_eV": 0.23, "slope_of_the_layer's_initial_state_shifts_along_z_in_PBEsol_eV_per_nm": -0.21, "part of the line that is screening by the other layers, in the continuum model, eV": 0.06}, {"line": "Si 2p", "layer": "amorphous SiO₂", "inner_atoms": 16, "of_which_a_hole_counts_in_the_mean": 3, "shift_eV": "the zero", "Si 2p binding energy from the valence edge of amorphous ZrO₂, eV": {"HSE06": 100.13, "r²SCAN": 100.83, "PBEsol": 100.92}, "standard_deviation_of_their_initial_state_shifts_in_PBEsol_eV": 0.19, "slope_of_the_layer's_initial_state_shifts_along_z_in_PBEsol_eV_per_nm": -0.13, "part of the line that is screening by the other layers, in the continuum model, eV": -0.12}, {"line": "O 1s", "layer": "amorphous SiO₂", "inner_atoms": 34, "of_which_a_hole_counts_in_the_mean": 3, "shift_eV": {"HSE06": 1.91, "r²SCAN": 1.99, "PBEsol": 1.88}, "O 1s binding energy from the valence edge of amorphous ZrO₂, eV": {"HSE06": 529.24, "r²SCAN": 530.02, "PBEsol": 530.33}, "standard_deviation_of_their_initial_state_shifts_in_PBEsol_eV": 0.18, "slope_of_the_layer's_initial_state_shifts_along_z_in_PBEsol_eV_per_nm": -0.13, "part of the line that is screening by the other layers, in the continuum model, eV": -0.1}], "the_same_atoms_in_the_clean_stack": [{"atom": "Si155", "place": "3.5 Å into the amorphous SiO₂ from interface 1", "bonds_angstrom": {"O192": 1.599, "O182": 1.608, "O200": 1.627, "O196": 1.651}, "iao_charge": 1.85, "Si 2p shift, eV": {"HSE06": 0.2, "r²SCAN": 0.2, "PBEsol": 0.2}, "parts_of_PBEsol's_shift_eV": {"initial_state": 0.27, "final_state": -0.07}}, {"atom": "Si134", "place": "1.9 Å into the amorphous SiO₂ from interface 1", "bonds_angstrom": {"O95": 1.602, "O58": 1.61, "O196": 1.618, "O83": 1.659}, "iao_charge": 1.81, "Si 2p shift, eV": {"HSE06": 0.31, "r²SCAN": 0.29, "PBEsol": 0.25}, "parts_of_PBEsol's_shift_eV": {"initial_state": 0.47, "final_state": -0.22}}, {"atom": "O180", "place": "1.0 Å into the amorphous ZrO₂ from interface 1", "bonds_angstrom": {"Si153": 1.631, "Zr23": 2.222, "Zr34": 2.223}, "bond_angles_degrees": [99, 108, 135], "iao_charge": -0.88, "O 1s shift, eV": {"HSE06": 0.85, "r²SCAN": 0.86, "PBEsol": 0.79}, "parts_of_PBEsol's_shift_eV": {"initial_state": 0.15, "final_state": 0.64}}], "with_the_defect": [{"charge": "+2", "net_spin_moment_mu_B": 0, "Fermi levels at which our DFT code's HSE06 has it lowest of the charges that stayed at the defect, in eV over the valence edge of amorphous ZrO₂ where that layer comes nearest, in a gap of 5.06 eV": [0.0, 2.84], "place": "3.1 Å into the amorphous SiO₂ from interface 1", "new_bonds_angstrom": {"Zr23–O71": 2.41, "Si134–O180": 1.73}, "broken_bonds_angstrom": {"Zr23–O83": 3.47, "Zr34–O180": 3.39}, "atoms_with_a_hole": [{"atom": "Si155", "which": "2.2 Å from the defect's centre", "place": "3.6 Å into the amorphous SiO₂ from interface 1", "bonds_angstrom": {"O192": 1.537, "O182": 1.542, "O200": 1.558}, "bond_angles_degrees": [110, 124, 126], "iao_charge": 1.94, "Si 2p shift, eV": {"HSE06": 2.32, "r²SCAN": 2.19, "PBEsol": 2.07}, "parts_of_PBEsol's_shift_eV": {"initial_state": 2.26, "final_state": -0.19}, "change_eV": {"HSE06": 2.12, "r²SCAN": 1.99, "PBEsol": 1.87}, "parts_of_PBEsol's_change_eV": {"initial_state": 1.99, "final_state": -0.12}, "size_check_eV": 0.0}, {"atom": "Si134", "which": "2.2 Å from the defect's centre", "place": "1.5 Å into the amorphous SiO₂ from interface 1", "bonds_angstrom": {"O95": 1.57, "O83": 1.584, "O58": 1.625, "O180": 1.732}, "iao_charge": 1.79, "Si 2p shift, eV": {"HSE06": 0.71, "r²SCAN": 0.66, "PBEsol": 0.59}, "parts_of_PBEsol's_shift_eV": {"initial_state": 0.84, "final_state": -0.25}, "change_eV": {"HSE06": 0.4, "r²SCAN": 0.37, "PBEsol": 0.34}, "parts_of_PBEsol's_change_eV": {"initial_state": 0.37, "final_state": -0.03}, "size_check_eV": 0.08}, {"atom": "O180", "which": "3.8 Å from the defect's centre", "place": "0.2 Å into the amorphous ZrO₂ from interface 1", "bonds_angstrom": {"Si153": 1.702, "Si134": 1.732, "Zr23": 2.306}, "bond_angles_degrees": [86, 112, 115], "iao_charge": -0.9, "O 1s shift, eV": {"HSE06": 2.77, "r²SCAN": 2.76, "PBEsol": 2.55}, "parts_of_PBEsol's_shift_eV": {"initial_state": 1.48, "final_state": 1.07}, "change_eV": {"HSE06": 1.91, "r²SCAN": 1.9, "PBEsol": 1.75}, "parts_of_PBEsol's_change_eV": {"initial_state": 1.33, "final_state": 0.42}, "size_check_eV": 0.02}], "near_atoms_angstrom": {"O83": [0.14, -0.77, -1.06], "O182": [0.47, 1.08, 1.68], "Si155": [1.15, 1.82, 0.51], "Si134": [-1.37, -0.9, -1.53], "O192": [0.43, 2.36, -0.74], "O58": [-2.17, 0.52, -1.51], "Si131": [1.22, -1.9, -1.56], "O168": [-1.94, 0.52, 1.94], "O76": [2.48, -1.48, -0.66], "Si121": [-0.67, 0.79, 2.82], "O95": [-1.92, -2.25, -0.95], "O161": [0.18, 1.24, -3.07], "O200": [2.65, 2.08, 0.82], "Si126": [-0.04, 2.63, -2.31], "O111": [-1.75, -2.11, 2.31], "O61": [0.76, -3.4, -1.17], "O93": [-0.25, -0.48, 3.68], "O180": [-1.67, -0.98, -3.23]}, "PBEsol's initial-state changes of the near atoms' lines, with no hole, eV": {"O83 1s": 0.35, "O182 1s": 2.05, "Si155 2p": 1.99, "Si134 2p": 0.37, "O192 1s": 2.0, "O58 1s": 0.43, "Si131 2p": 0.51, "O168 1s": 0.84, "O76 1s": 0.49, "Si121 2p": 1.12, "O95 1s": 0.45, "O161 1s": 0.72, "O200 1s": 1.73, "Si126 2p": 0.89, "O111 1s": 0.66, "O61 1s": 0.47, "O93 1s": 0.77}}, {"charge": "0", "net_spin_moment_mu_B": 0, "Fermi levels at which our DFT code's HSE06 has it lowest of the charges that stayed at the defect, in eV over the valence edge of amorphous ZrO₂ where that layer comes nearest, in a gap of 5.06 eV": [2.86, 5.06], "place": "3.1 Å into the amorphous SiO₂ from interface 1", "new_bonds_angstrom": {"Si134–Si155": 2.58}, "atoms_with_a_hole": [{"atom": "Si155", "which": "1.4 Å from the defect's centre", "place": "3.4 Å into the amorphous SiO₂ from interface 1", "bonds_angstrom": {"O192": 1.607, "O182": 1.611, "O200": 1.649, "Si134": 2.577}, "iao_charge": 1.46, "Si 2p shift, eV": {"HSE06": -0.38, "r²SCAN": -0.45, "PBEsol": -0.37}, "parts_of_PBEsol's_shift_eV": {"initial_state": 0.31, "final_state": -0.68}, "change_eV": {"HSE06": -0.58, "r²SCAN": -0.65, "PBEsol": -0.57}, "parts_of_PBEsol's_change_eV": {"initial_state": 0.04, "final_state": -0.61}, "size_check_eV": -0.01}, {"atom": "Si134", "which": "1.4 Å from the defect's centre", "place": "2.0 Å into the amorphous SiO₂ from interface 1", "bonds_angstrom": {"O58": 1.626, "O95": 1.639, "O83": 1.677, "Si155": 2.577}, "iao_charge": 1.32, "Si 2p shift, eV": {"HSE06": -0.43, "r²SCAN": -0.5, "PBEsol": -0.43}, "parts_of_PBEsol's_shift_eV": {"initial_state": 0.36, "final_state": -0.79}, "change_eV": {"HSE06": -0.74, "r²SCAN": -0.79, "PBEsol": -0.68}, "parts_of_PBEsol's_change_eV": {"initial_state": -0.1, "final_state": -0.58}, "size_check_eV": -0.01}, {"atom": "O180", "which": "4.5 Å from the defect's centre", "place": "0.9 Å into the amorphous ZrO₂ from interface 1", "bonds_angstrom": {"Si153": 1.633, "Zr23": 2.202, "Zr34": 2.259}, "bond_angles_degrees": [98, 108, 136], "iao_charge": -0.88, "O 1s shift, eV": {"HSE06": 0.81, "r²SCAN": 0.83, "PBEsol": 0.76}, "parts_of_PBEsol's_shift_eV": {"initial_state": 0.14, "final_state": 0.62}, "change_eV": {"HSE06": -0.04, "r²SCAN": -0.03, "PBEsol": -0.03}, "parts_of_PBEsol's_change_eV": {"initial_state": -0.01, "final_state": -0.02}, "size_check_eV": -0.01}], "near_atoms_angstrom": {"Si155": [0.48, 1.26, 0.29], "Si134": [-0.76, -0.55, -1.06], "O182": [-0.6, 1.6, 1.44], "O83": [0.32, -1.05, -2.24], "O58": [-1.75, 0.45, -1.86], "O192": [0.45, 2.44, -0.8], "O200": [1.94, 1.4, 1.05], "O95": [-1.6, -1.95, -0.88], "O76": [2.48, -1.53, -0.93], "Si121": [-0.95, 0.99, 2.87], "Si131": [1.4, -2.25, -1.91], "O93": [-0.05, -0.3, 3.26], "O111": [-1.71, -1.93, 2.11], "O161": [0.29, 1.56, -3.25], "O51": [-3.61, -0.02, 0.42], "Si126": [0.0, 2.83, -2.3], "O61": [0.68, -3.43, -1.08], "O180": [-1.88, -1.03, -3.98]}, "PBEsol's initial-state changes of the near atoms' lines, with no hole, eV": {"Si155 2p": 0.04, "Si134 2p": -0.1, "O182 1s": 0.2, "O83 1s": 0.0, "O58 1s": -0.05, "O192 1s": 0.06, "O200 1s": 0.12, "O95 1s": -0.05, "O76 1s": 0.05, "Si121 2p": 0.08, "Si131 2p": 0.0, "O93 1s": 0.15, "O111 1s": 0.08, "O161 1s": -0.02, "O51 1s": 0.06, "Si126 2p": -0.04, "O61 1s": -0.01}}], "agreement_of_the_functionals_on_the_changes": {"margin": 0.1, "all methods": {"on_each_atom's_sign": {"agree": 5, "disagree": 0, "too_close_to_tell": 1}, "on_each_pair's_order": {"agree": 14, "disagree": 0, "too_close_to_tell": 1}}, "r²SCAN against HSE06": {"on_each_atom's_sign": {"agree": 5, "disagree": 0, "too_close_to_tell": 1}, "on_each_pair's_order": {"agree": 14, "disagree": 0, "too_close_to_tell": 1}, "mean_difference": -0.0467, "mean_absolute_difference_as_percent_of_the_mean_size": 5.2, "mean_absolute_difference_in_changes_between_atoms_as_percent_of_their_mean_size": 4.1}, "PBEsol against HSE06": {"on_each_atom's_sign": {"agree": 5, "disagree": 0, "too_close_to_tell": 1}, "on_each_pair's_order": {"agree": 15, "disagree": 0}, "mean_difference": -0.065, "mean_absolute_difference_as_percent_of_the_mean_size": 9.5, "mean_absolute_difference_in_changes_between_atoms_as_percent_of_their_mean_size": 9.6}}, "median minutes for one hole on 32 CPUs, with each functional starting from the last one's orbitals": {"PBEsol": 3.2, "r²SCAN": 4.5, "HSE06": 22.3}, "run_times": ["single points of the ground state in VASP, in PBEsol, then r²SCAN, then HSE06, 3 runs (224 to 225 atoms): 1,690 to 2,877 s each on 32 vCPUs (AMD EPYC, Intel Xeon).", "single points with a core hole in VASP, in PBEsol, then r²SCAN, then HSE06, 18 runs (224 to 225 atoms): 1,356 to 2,466 s each on 32 vCPUs (AMD EPYC, Intel Xeon).", "single points with a core hole and no empty bands in VASP, from PBEsol's ground state, in PBEsol, then r²SCAN (224 atoms): 712 s on 32 vCPUs (AMD EPYC)."]}